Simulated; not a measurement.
{"formula": "MnIr2Pt", "space_group": "P4/mmm", "property": "magnetocrystalline anisotropy and orbital moments", "method": {"name": "r²SCAN with spin–orbit coupling, in the projected form, by second variation, summed by tetrahedra", "program": "dft", "known_error": "On 20 ferromagnetic metals in our tests, given their measured structures and orders, it had the measured easy direction for 16 and the anisotropy constant within a factor of two for 10, but another order can reverse its sign. r²SCAN has no unique form for spins that can tilt. On 60 random magnets with small cells, in the DFT code but with smearing, older PAW data and coarser k-meshes, the spin–orbit part in its multicollinear form, which we trust less, differed from the projected form's by a median of 21%, and had the other sign for 6. In the projected form, second variation came within 10% of self-consistent runs for 56 of the 58 of those that had both."}, "notes": ["With so heavy an element, second variation can be a third off a self-consistent result.", "The anisotropy is for 0 K, and includes the dipolar energy. We haven't tested the orbital moments against measurements.", "The remaining notes are on the crystal's structure and ground state.", "r²SCAN can give a metal moments that are too large, or that the real one lacks, and can choose the wrong order."], "structure": {"cell": {"a": 3.857, "c": 3.833}, "sites": [["Mn", "1a", 0, 0, 0], ["Ir", "2e", 0, 0.5, 0.5], ["Pt", "1c", 0.5, 0.5, 0]], "relaxed_in": "r²SCAN", "starting_structure": "a calculated one from the Alexandria database"}, "values": {"anisotropy_constant_MJ_per_m3": 4.37, "anisotropy_energy_meV_per_magnetic_atom": 1.6, "easy_axis": "c", "hard_axis": "b", "direction_is_clear_of_the_k_point_error": true, "orbital_moments_μB": {"spins along c": {"Mn": 0.051, "Ir": -0.038}, "spins along a": {"Mn": 0.075, "Ir": -0.047}}}, "ground_state": {"method": "r²SCAN", "program": "dft", "energy_above_hull_meV_per_atom": 97, "magnetic_order": "antiferromagnetic"}, "notes_on_the_results": {"notes": ["In the calculated order, spins are parallel out to 3.83 Å, and opposed in half of the Mn–Mn pairs at 3.86 Å and in half at 5.44 Å. The real crystal's pattern can be another.", "Spin–orbit coupling is added to the collinear state by second variation. In r²SCAN the spin moments within atomic spheres are Mn ±3.71 μB.", "The easiest direction is c. Spins along a cost 1.55 meV per magnetic atom more, and along b, the hardest, 4.86. The barrier between the first two is K = 4.37 MJ/m³, to within about 0.25 from the k-points and how they are summed. The order has less symmetry than the crystal, and this is for the domain whose spins are reversed by the shortest step along b and kept by that along a.", "In meV per magnetic atom, the energy along a less that along c is made of +1.74 from spin–orbit coupling in second variation with smearing, −0.18 from removing the smearing and +0.00 from the dipolar fields between the atoms (without a sample's shape). Half the change in each element's spin–orbit energy is Mn −0.03, Ir +1.87, Pt −0.41. That splits what two elements cause together equally between them, and would add up to the first part if second order were exact.", "Orbital moments are means over a site's atoms, projected on orthogonalised (Löwdin) atomic orbitals, in second variation, and positive where parallel to the atom's spin.", "The dipolar part is summed over the spin density of the run without spin–orbit coupling. It leaves out each atom's field on itself, taking an atom to be all the points that lie nearest to it.", "In its projected form, r²SCAN sees the spin density only along the direction that is being tested, so a tilt of the spins away from that direction has no exchange field.", "The finest k-mesh has 13,230 points. The directions' energies are summed on it by tetrahedra, which have no smearing but converge more slowly with the k-mesh. The density, the spin and orbital moments and the elements' shares have a Gaussian smearing of 0.1 eV. The PAW data and the cutoff, of 627 eV, are the defaults of the DFT code."]}, "run_times": {"this_property": ["r²SCAN single point (8 atoms, 490 k-points, spin-polarised): 96 s on 4 vCPUs (Intel Xeon).", "NumPy and SciPy, dipolar sum over the spin density: 9 s on 4 vCPUs (Intel Xeon).", "r²SCAN single point with force-theorem magnetic anisotropy, continued from the converged state, 2 runs (8 atoms, 490 k-points, spin-polarised): 19 min (3,920-point k-mesh for the non-self-consistent bands) and 62 min (13,230-point k-mesh for the non-self-consistent bands) on 4 vCPUs (Intel Xeon).", "Together these used 5.6 vCPU-hours."]}}